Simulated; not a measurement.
{"formula": "RbCuInBr6", "space_group": "P1", "property": "electric field gradients and quadrupole couplings", "method": {"name": "r²SCAN+U+rVV10 (U = 3 eV on Cu)", "program": "dft", "known_error": "In our tests on 74 crystals, none a known magnet or with a U, 83 quadrupole couplings lay typically 10% from the measured ones, but small ones can be far off, and in four salts with nearly degenerate d orbitals Fe's Mössbauer splittings were mostly 1.6 to 3 times too large."}, "notes": ["The gradients are for atoms at rest. Vzz is the tensor's principal value of largest size. A coupling is the size of eQVzz/h, for the isotope's tabulated quadrupole moment Q (Stone, IAEA, INDC(NDS)-0833, 2021). A site's number counts its element's sites in the structure's order.", "Spin–orbit coupling is left out, which can move the gradients at and beside In. In our tests it moved some heavy elements' by next to nothing, and Bi's in Bi₂Se₃ by over half.", "The gradients are those of the magnetic state, whose order, uneven filling of the orbitals or slight distortion can give a site a gradient or an asymmetry that the structure's symmetry forbids. Where it makes a site's atoms differ, the largest is given. An NQR line leaves out the hyperfine field of that order, which would split it.", "The remaining notes are on the crystal's structure and ground state.", "In our tests on five chlorides and bromides, the gap in r²SCAN with a U was up to 1.5 eV too narrow.", "r²SCAN+U+rVV10 can choose the wrong magnetic order, or give one to a crystal that really has none."], "caution": "Some of these results are doubtful; see the notes after them.", "structure": {"cell": {"a": 6.63, "b": 6.685, "c": 7.085, "alpha": 94.12, "beta": 98.26, "gamma": 109.92}, "sites": [["Rb", "1a", 0, 0, 0], ["Cu", "1a", 0.2085, 0.6832, 0.5558], ["In", "1a", 0.5902, 0.3712, 0.4927], ["Br", "1a", 0.2704, 0.4687, 0.2857], ["Br", "1a", 0.336, 0.0679, 0.6811], ["Br", "1a", 0.5157, 0.6439, 0.7632], ["Br", "1a", 0.5731, 0.0867, 0.2218], ["Br", "1a", 0.8834, 0.7103, 0.366], ["Br", "1a", 0.9445, 0.4176, 0.7475]], "relaxed_in": "r²SCAN+U+rVV10 (U = 3 eV on Cu)", "starting_structure": "a calculated one from the Alexandria database"}, "values": {"sites": {"Rb": {"Vzz_1e21_V_per_m2": -1.48, "asymmetry": 1.0, "isotope": "87Rb", "quadrupole_coupling_size_MHz": 4.77, "highest_NQR_line_MHz": 2.75}, "Cu": {"Vzz_1e21_V_per_m2": 14.1, "asymmetry": 0.51, "Vzz_axis": "towards a neighbouring Br", "isotope": "63Cu", "quadrupole_coupling_size_MHz": 75.2, "highest_NQR_line_MHz": 39.2}, "In": {"Vzz_1e21_V_per_m2": 5.48, "asymmetry": 0.9, "isotope": "115In", "quadrupole_coupling_size_MHz": 102, "highest_NQR_line_MHz": 15.9}, "Br1": {"Vzz_1e21_V_per_m2": -23.5, "asymmetry": 0.54, "isotope": "79Br", "quadrupole_coupling_size_MHz": 175, "highest_NQR_line_MHz": 91.9}, "Br2": {"Vzz_1e21_V_per_m2": 28.6, "asymmetry": 0.9, "isotope": "79Br", "quadrupole_coupling_size_MHz": 214, "highest_NQR_line_MHz": 120}, "Br3": {"Vzz_1e21_V_per_m2": -26.4, "asymmetry": 0.62, "isotope": "79Br", "quadrupole_coupling_size_MHz": 197, "highest_NQR_line_MHz": 105}, "Br4": {"Vzz_1e21_V_per_m2": 34.8, "asymmetry": 0.19, "isotope": "79Br", "quadrupole_coupling_size_MHz": 260, "highest_NQR_line_MHz": 131}, "Br5": {"Vzz_1e21_V_per_m2": -28.2, "asymmetry": 0.63, "isotope": "79Br", "quadrupole_coupling_size_MHz": 211, "highest_NQR_line_MHz": 112}, "Br6": {"Vzz_1e21_V_per_m2": -20.2, "asymmetry": 1.0, "isotope": "79Br", "quadrupole_coupling_size_MHz": 151, "highest_NQR_line_MHz": 86.9}}}, "ground_state": {"method": "r²SCAN+U+rVV10", "program": "dft", "energy_above_hull_meV_per_atom": 49, "magnetic_order": "antiferromagnetic"}, "notes_on_the_results": {"notes": ["By Löwdin's projections, Cu's d orbitals hold 9.53 electrons, and dxy + dx²−y² − (dxz + dyz)/2 − dz² is +0.40, with z along the axis of Vzz. These counts move charge from anions to cations, so they compare only between sites with like neighbours, and to about 0.03 electron. A positive imbalance makes Vzz more positive, but uneven p orbitals, which aren't counted, often outweigh it.", "Where the asymmetry is near 1, Vzz's sign and axis say little.", "The remaining notes are on the crystal's structure and ground state.", "The crystal's relaxation moved far from the starting structure.", "The electrons with a U may settle in several states, and this is the lowest that a search found in this cell."]}, "run_times": {"this_property": ["r²SCAN+U+rVV10 single point with electric field gradients (18 atoms, 72 k-points, spin-polarised): 33 s on 16 vCPUs (AMD EPYC).", "r²SCAN+U+rVV10 single point (18 atoms, 72 k-points, spin-polarised): 1.8 min on 16 vCPUs (Intel Xeon).", "Together these used 37 vCPU-minutes."]}}